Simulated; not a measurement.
{"material": "amorphous SiO₂/largely crystalline HfO₂ with an oxide layer of 75% Gd and 25% Sr", "family": "dipole layers between amorphous silica and largely crystalline hafnia", "design": {"dopant": "Sr", "codopant": "Gd", "share": 75}, "added_cations_1e14_per_cm2": {"Gd": 5.44, "Sr": 1.81}, "method": "Learned potentials made this structure. NEP89 quenched the two films, and PET-MAD relaxed them, and then, with every mass set to 25 u, melted the middle of the stack at 5000 K, held it at 3200 K for 4.5 ps, cooled it to 1400 K in 9 ps and then to 100 K, and relaxed it. r²SCAN in VASP at 420 eV (PAW, Γ point, dipole correction) then relaxed it for up to 12 steps, towards 0.12 eV/Å. Atoms tagged 0 stayed where the potentials put them, and those tagged 2 moved as one body. A threshold shift is the vacuum step of a blank, which is the same stack with a layer of HfO₂, less this stack's. The learned potential is poor for open 4f shells, so it melted Y in place of Gd, and only the DFT relaxation tells the two apart. There Gd is trivalent, with its 4f electrons held in the core, so their levels are left out of the gap. Our DFT code has no PAW file of Eu, Gd or Yb with 4f in the core, so VASP calculated these cells. The undoped ones are our DFT code's.", "check_against_measurements": "This method missed its check: for six elements, differences between mean shifts were 0.32 V off, where 0.25 was allowed and predicting no change gives 0.44. That supports a large change's direction, and not its size. The other quantities are unchecked. Measured with Gd alone, in other stacks: about −0.35 V from a cap of unknown dose, though +0.11 V without the gate's silicon overlayer (Caraveo-Frescas et al., Applied Physics Letters, 2012). Measured with Sr alone, in other stacks: the most negative of five caps of unknown dose (Kirsch et al., Applied Physics Letters, 2008), whose shifts were 0.25 to 0.6 V in size (Sivasubramani et al., VLSI Symposium 2007).", "limits": "There is no silicon channel, gate metal or fixed charge, and the layer was put at the interface by hand. The potentials have no explicit long-range electrostatics. PET-MAD's energies favour large dipoles more than r²SCAN's do, so it probably exaggerates differences between layers. The slab's free faces can set its gap. The melt's height is fixed by an assumed volume for each oxide, which the added thickness mostly repeats.", "note": "This is one small glass. Its step scatters from glass to glass by 0.6 to 1.2 V, depending on the layer, so only the mean of many is a prediction. A state's shares are of its weight inside VASP's PAW spheres, and another division would give other shares.", "zero_of_the_shifts": "The blank only adds HfO₂ to HfO₂, which should shift nothing, yet its vacuum step lies 0.26 ± 0.05 V from that of the stack with no layer, for an unknown cause. So the zero of these shifts is unsure by about that much, and those from the blank were mostly more negative than the measured ones.", "threshold_shift_of_all_cells_V": {"mean": -0.618, "standard_error": 0.074, "cells": 128, "mean_from_the_stack_with_no_layer": -0.353}, "r2SCAN": {"vacuum_step_hafnia_less_silica_eV": -0.832, "slab_gap_eV": 4.391, "highest_filled_state_shares": {"O": 0.95, "Si": 0.0, "Hf": 0.05, "Gd": 0.0, "Sr": 0.0}, "lowest_empty_state_shares": {"O": 0.15, "Si": 0.0, "Hf": 0.77, "Gd": 0.07, "Sr": 0.0}, "threshold_shift_V": -0.596, "largest_force_left_eV_per_angstrom": 0.268, "dopants": {"Gd": {"effective_coordination_number": 5.35, "oxygen_bond_angstrom": 2.269, "share_of_its_oxygens_on_Si": 0.46, "share_of_its_oxygens_on_Hf": 0.5}, "Sr": {"effective_coordination_number": 5.36, "oxygen_bond_angstrom": 2.562, "share_of_its_oxygens_on_Si": 0.8, "share_of_its_oxygens_on_Hf": 0.2}}, "Si_O_Si_bridges": 40, "oxygens_on_one_Si": 16, "O_O_bonds": 0}, "structure_from_the_learned_potentials": {"cell_angstrom": [10.5, 10.5, 29.0], "elements": "O Si Si Si O O O Si O O O Si Si O Si O Si Si Si O Si O O Si O O O Si Si O O O O O Si O O Si O O Si O O O O Si O O Si O O O O Si O Si O O O Si Si O O Si O O O O O O O O O O O O O O O Hf O O O Hf O O O Hf O O Hf O Hf O O O O Hf O O O Hf O O Hf O O Hf Hf Hf O O O Hf O Hf O O O O O Hf Hf Hf Hf O O O Hf Hf O O Hf O O O Hf Hf Hf O Hf O O O O Gd Gd O O Gd O Sr Gd O O O O O O Sr O Gd Gd", "tags": "0011110000011011100100011010011000111010011111001101010011111000110111101221211111121212122121112112222112212112212122121212211112221222112122211111111111111111111", "positions_angstrom": [[3.377, 3.662, 5.741], [4.443, 4.417, 6.725], [7.375, 6.838, 8.749], [1.819, 3.885, 15.17], [6.868, 4.82, 12.329], [5.104, 9.847, 16.137], [4.053, 10.207, 8.189], [3.452, 9.07, 7.186], [10.32, 10.194, 5.554], [0.429, 7.787, 6.838], [9.6, 4.135, 7.052], [3.331, 10.067, 11.829], [5.05, 0.264, 9.31], [0.727, 4.237, 5.097], [4.644, 3.217, 14.769], [5.109, 1.892, 9.459], [1.035, 8.308, 11.17], [1.226, 7.245, 8.186], [0.24, 4.218, 8.171], [1.253, 7.213, 12.379], [5.361, 7.169, 6.669], [0.87, 9.965, 8.009], [9.397, 2.346, 5.064], [8.022, 5.731, 11.69], [0.869, 1.219, 9.81], [4.699, 8.564, 6.282], [0.69, 2.881, 11.81], [9.644, 3.925, 5.465], [10.428, 0.563, 8.684], [2.528, 8.973, 10.991], [9.059, 0.094, 9.323], [4.219, 6.012, 6.602], [7.773, 5.666, 7.696], [6.551, 6.678, 5.677], [1.727, 1.985, 10.919], [5.006, 4.21, 10.711], [10.121, 3.677, 9.542], [0.819, 9.331, 6.509], [3.017, 2.772, 14.75], [2.749, 7.837, 8.024], [1.814, 3.294, 5.944], [8.222, 8.219, 8.822], [8.202, 2.404, 15.104], [3.586, 9.623, 13.371], [5.263, 1.751, 15.011], [5.014, 8.728, 17.308], [6.019, 4.172, 6.332], [0.948, 5.666, 8.282], [7.789, 9.64, 9.511], [6.497, 10.312, 8.782], [9.992, 1.498, 7.431], [10.45, 9.389, 11.65], [1.41, 1.772, 5.533], [4.254, 3.267, 9.654], [2.364, 9.515, 6.058], [7.235, 5.285, 6.187], [5.076, 7.246, 16.648], [2.787, 2.952, 10.224], [0.709, 7.707, 9.678], [9.776, 3.413, 11.103], [5.248, 4.77, 12.228], [4.112, 3.984, 8.249], [5.928, 7.349, 8.197], [10.37, 1.303, 5.85], [7.506, 6.172, 10.218], [9.434, 4.886, 11.718], [1.483, 3.366, 7.542], [7.348, 9.599, 11.032], [4.658, 10.384, 10.882], [8.693, 2.35, 11.543], [4.461, 6.058, 12.68], [8.346, 4.826, 5.07], [9.192, 5.419, 15.613], [3.454, 5.353, 22.119], [10.453, 0.102, 22.116], [8.722, 1.407, 20.221], [6.952, 7.88, 21.929], [2.336, 4.403, 16.572], [1.749, 1.328, 20.264], [3.33, 7.691, 19.799], [5.193, 7.112, 20.363], [0.176, 9.252, 18.18], [10.234, 6.681, 18.273], [10.454, 3.879, 23.505], [3.593, 8.974, 18.168], [8.702, 2.585, 23.876], [1.828, 3.768, 19.682], [1.703, 1.216, 22.398], [0.08, 1.301, 18.354], [5.202, 7.838, 23.884], [3.454, 3.877, 23.501], [6.216, 9.01, 18.38], [5.205, 1.214, 22.399], [7.535, 3.994, 17.647], [1.618, 6.632, 20.242], [8.666, 9.122, 19.78], [3.452, 2.626, 21.915], [8.904, 0.14, 18.489], [5.277, 1.567, 20.279], [1.707, 5.025, 23.935], [3.453, 0.099, 22.113], [8.703, 6.471, 22.416], [1.702, 2.585, 23.869], [5.05, 4.387, 15.782], [8.689, 5.342, 18.719], [8.704, 10.282, 23.932], [10.454, 5.355, 22.123], [6.996, 7.854, 19.808], [10.452, 9.134, 23.511], [0.223, 8.935, 16.138], [3.617, 6.113, 18.499], [5.203, 2.584, 23.871], [10.446, 2.63, 21.918], [9.129, 3.633, 16.252], [5.204, 5.024, 23.934], [10.486, 8.001, 19.81], [10.444, 7.882, 21.93], [8.701, 7.839, 23.891], [6.915, 6.335, 18.45], [6.952, 2.628, 21.916], [8.623, 3.896, 20.074], [8.703, 1.218, 22.401], [6.95, 2.628, 19.532], [5.206, 6.466, 22.412], [6.955, 3.877, 23.504], [1.806, 9.128, 19.993], [3.252, 1.435, 18.08], [1.436, 7.479, 15.481], [1.831, 0.097, 18.554], [3.453, 9.133, 23.508], [6.955, 5.353, 22.121], [1.704, 10.28, 23.93], [0.011, 2.756, 19.787], [5.202, 10.28, 23.93], [1.701, 7.838, 23.883], [8.705, 5.026, 23.936], [5.28, 5.387, 17.551], [3.572, 2.589, 19.672], [6.954, 9.132, 23.51], [10.2, 3.986, 18.067], [1.704, 6.468, 22.413], [6.954, 0.1, 22.116], [3.451, 7.878, 21.927], [8.71, 6.674, 20.326], [1.746, 5.099, 14.092], [3.464, 0.443, 15.273], [2.914, 7.031, 13.816], [0.406, 3.07, 15.215], [2.485, 0.981, 11.941], [10.271, 6.389, 14.025], [7.311, 1.318, 18.033], [9.886, 1.49, 13.638], [7.081, 0.631, 15.744], [8.408, 6.897, 12.698], [9.752, 8.512, 14.478], [8.904, 10.105, 16.536], [1.578, 10.391, 16.22], [7.698, 0.174, 13.703], [5.147, 3.799, 18.978], [6.549, 1.488, 12.095], [4.951, 3.469, 13.181], [1.553, 5.363, 18.226], [8.586, 9.028, 12.683]]}, "structure_after_r2SCAN": {"cell_angstrom": [10.5, 10.5, 29.0], "elements": "O Si Si Si O O O Si O O O Si Si O Si O Si Si Si O Si O O Si O O O Si Si O O O O O Si O O Si O O Si O O O O Si O O Si O O O O Si O Si O O O Si Si O O Si O O O O O O O O O O O O O O O Hf O O O Hf O O O Hf O O Hf O Hf O O O O Hf O O O Hf O O Hf O O Hf Hf Hf O O O Hf O Hf O O O O O Hf Hf Hf Hf O O O Hf Hf O O Hf O O O Hf Hf Hf O Hf O O O O Gd Gd O O Gd O Sr Gd O O O O O O Sr O Gd Gd", "tags": "0011110000011011100100011010011000111010011111001101010011111000110111101221211111121212122121112112222112212112212122121212211112221222112122211111111111111111111", "positions_angstrom": [[3.377, 3.662, 5.741], [4.443, 4.417, 6.725], [7.382, 6.83, 8.75], [2.083, 3.698, 14.888], [6.99, 4.553, 12.163], [5.343, 9.604, 15.775], [4.053, 10.207, 8.189], [3.452, 9.07, 7.186], [10.32, 10.194, 5.554], [0.429, 7.787, 6.838], [9.6, 4.135, 7.052], [3.398, 9.995, 11.767], [5.099, 0.264, 9.275], [0.727, 4.237, 5.097], [4.867, 2.996, 14.562], [5.216, 1.892, 9.385], [1.145, 8.279, 11.138], [1.226, 7.245, 8.186], [0.24, 4.218, 8.171], [1.414, 7.158, 12.305], [5.361, 7.169, 6.669], [0.87, 9.965, 8.009], [9.397, 2.346, 5.064], [8.094, 5.595, 11.659], [0.891, 1.204, 9.803], [4.699, 8.564, 6.282], [0.817, 2.853, 11.792], [9.644, 3.925, 5.465], [10.428, 0.563, 8.684], [2.614, 8.948, 10.851], [9.074, 0.078, 9.334], [4.219, 6.012, 6.602], [7.773, 5.666, 7.696], [6.551, 6.678, 5.677], [1.807, 1.91, 10.908], [5.029, 4.286, 10.591], [10.146, 3.636, 9.531], [0.819, 9.331, 6.509], [3.243, 2.532, 14.56], [2.749, 7.837, 8.024], [1.814, 3.294, 5.944], [8.253, 8.196, 8.765], [8.471, 2.172, 14.962], [3.654, 9.458, 13.27], [5.526, 1.534, 14.681], [5.326, 8.506, 16.963], [6.019, 4.172, 6.332], [0.948, 5.666, 8.282], [7.818, 9.598, 9.494], [6.529, 10.262, 8.757], [9.992, 1.498, 7.431], [10.596, 9.37, 11.7], [1.41, 1.772, 5.533], [4.33, 3.236, 9.619], [2.364, 9.515, 6.058], [7.235, 5.285, 6.187], [5.373, 7.029, 16.292], [2.907, 2.82, 10.218], [0.695, 7.704, 9.673], [9.885, 3.323, 11.1], [5.368, 4.679, 12.123], [4.112, 3.984, 8.249], [5.928, 7.349, 8.197], [10.37, 1.303, 5.85], [7.588, 6.179, 10.229], [9.545, 4.811, 11.695], [1.483, 3.366, 7.542], [7.397, 9.479, 11.016], [4.712, 10.408, 10.853], [8.851, 2.221, 11.541], [4.729, 6.012, 12.664], [8.346, 4.826, 5.07], [9.395, 5.21, 15.598], [3.809, 5.314, 21.785], [10.808, 0.063, 21.782], [9.091, 1.4, 19.946], [7.307, 7.842, 21.595], [2.672, 4.259, 16.244], [2.089, 1.28, 19.933], [3.668, 7.577, 19.487], [5.545, 7.069, 20.044], [0.417, 9.35, 18.11], [10.471, 6.889, 17.793], [10.808, 3.84, 23.171], [3.945, 8.775, 17.851], [9.057, 2.547, 23.542], [2.202, 3.714, 19.26], [2.058, 1.177, 22.065], [0.382, 1.349, 18.008], [5.557, 7.799, 23.55], [3.809, 3.839, 23.168], [6.571, 8.86, 17.97], [5.56, 1.176, 22.065], [7.815, 3.875, 17.453], [1.898, 6.579, 19.889], [8.933, 9.083, 19.566], [3.807, 2.588, 21.581], [9.241, 0.111, 18.302], [5.609, 1.506, 19.963], [2.062, 4.987, 23.602], [3.808, 0.061, 21.779], [9.058, 6.432, 22.082], [2.057, 2.546, 23.536], [5.353, 4.129, 15.574], [9.014, 5.328, 18.331], [9.058, 10.243, 23.599], [10.809, 5.316, 21.789], [7.335, 7.786, 19.475], [10.807, 9.096, 23.177], [0.347, 8.485, 16.171], [3.985, 5.981, 18.228], [5.558, 2.545, 23.537], [10.801, 2.592, 21.584], [9.415, 3.375, 16.096], [5.559, 4.986, 23.6], [10.802, 7.979, 19.554], [10.799, 7.843, 21.596], [9.055, 7.8, 23.557], [7.22, 6.245, 18.146], [7.307, 2.59, 21.582], [8.989, 3.901, 19.738], [9.058, 1.18, 22.067], [7.293, 2.615, 19.27], [5.56, 6.428, 22.078], [7.31, 3.839, 23.17], [2.186, 9.047, 19.681], [3.568, 1.289, 17.693], [1.638, 7.055, 15.524], [2.103, 0.025, 18.277], [3.808, 9.095, 23.174], [7.31, 5.315, 21.787], [2.059, 10.242, 23.596], [0.383, 2.776, 19.462], [5.557, 10.242, 23.597], [2.055, 7.8, 23.549], [9.06, 4.988, 23.603], [5.623, 5.229, 17.272], [3.893, 2.49, 19.321], [7.308, 9.094, 23.176], [10.553, 4.021, 17.793], [2.058, 6.429, 22.079], [7.309, 0.062, 21.782], [3.806, 7.84, 21.594], [9.085, 6.615, 19.963], [2.002, 4.895, 13.794], [3.612, 0.288, 15.218], [3.119, 6.955, 13.759], [0.653, 2.92, 14.996], [2.485, 0.865, 11.948], [10.446, 6.084, 13.877], [7.65, 1.273, 17.808], [10.156, 1.156, 13.51], [7.285, 0.392, 15.668], [8.405, 6.657, 12.797], [9.981, 8.191, 14.438], [9.142, 9.848, 16.419], [1.775, 9.958, 16.095], [7.929, -0.031, 13.636], [5.453, 3.698, 18.697], [6.718, 1.384, 12.168], [5.01, 3.34, 12.973], [1.865, 5.442, 17.74], [8.698, 8.793, 12.637]]}, "run_times": ["melt and quench of 2 cells with the learned potential PET-MAD, 64 runs (163 atoms): 2,127 to 6,183 s each on 4 vCPUs (AMD EPYC, Intel Xeon).", "r²SCAN relaxation in VASP, 128 runs (163 atoms): 764 to 6,133 s each on 16 vCPUs (AMD EPYC, Intel Xeon).", "HSE06 single point in VASP, 4 runs (163 atoms): 1,410 to 1,821 s each on 16 vCPUs (AMD EPYC, Intel Xeon)."]}